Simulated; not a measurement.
{"formula": "GaSe2", "space_group": "P1", "property": "point defect", "of": {"defect": "F on Se's site", "site": ["Se", "1a", 0.4014, 0.4863, 0.4292]}, "method": {"name": "DD-RSH-CAM supercell at one k-point, with the atoms held where r²SCAN+rVV10 left them after a search in PBEsol, and corrected for its size", "program": "VASP 6.6.1, with our DFT code for the band gap and the permittivities, and pydefect 0.10.1 for the correction", "known_error": "Seventeen donors' levels were 0.19 eV from measured ones on average, but the six deeper than 0.1 eV were 0.4 off and the worst 1.7."}, "notes": ["Charges from +1 to −1 were calculated, in a supercell of 48 atoms whose images lie 10.6 Å apart. There, at one mean-value k-point, away from Γ, VASP relaxed twelve defect structures with PBEsol, and then, with r²SCAN+rVV10, the best at each charge that the defect held. A relaxation stops, often at its first step in the second functional, once it is predicted to gain under 4 meV more in the first or 8 meV in the second, and that gain is counted. One that runs out of steps may have up to 50 meV left. The size correction (after Kumagai and Oba) uses a static permittivity of 8.3 to 17.6 by axis. Of three sites it is on the one that is lowest at a charge of +1, by 0.05 and 0.34 eV in PBEsol. Its other charges were started only there, and on another site its levels may differ. Of the four sites that Se has, only three were calculated.", "Only the nearest neighbours are listed, so longer bonds may be left out."], "caution": "Some of these results are doubtful; see the notes after them.", "structure": {"cell": {"a": 3.849, "b": 6.041, "c": 6.901, "alpha": 69.54, "beta": 87.06, "gamma": 81.91}, "sites": [["Ga", "1a", 0, 0, 0], ["Ga", "1a", 0.324, 0.582, 0.739], ["Se", "1a", 0.1234, 0.9949, 0.6667], ["Se", "1a", 0.4014, 0.4863, 0.4292], ["Se", "1a", 0.4973, 0.8919, 0.2387], ["Se", "1a", 0.8427, 0.4184, 0.9709]], "relaxed_in": "r²SCAN+rVV10", "starting_structure": "a calculated one from the Alexandria database"}, "values": {"host_band_gap_eV": 1.8, "stable_charges": null, "transition_levels": [{"charges": "0/-1", "above_valence_band_eV": null, "below_conduction_band_eV": null}]}, "ground_state": {"method": "r²SCAN+rVV10", "program": "our DFT code", "energy_above_hull_meV_per_atom": 82, "magnetic_order": "none"}, "notes_on_the_results": {"notes": ["VASP then ran DD-RSH-CAM on two of the defect's structures and on the perfect cell, with the atoms held. Those are the states that were stable in r²SCAN or might become so, and the hybrid hasn't tested any other charge. The valence-band top is the perfect cell's highest level, moved by r²SCAN's step from its k-point to the true top, and the gap of 1.8 eV is DD-RSH-CAM's by our DFT code. DD-RSH-CAM's share of exact exchange falls from 100% at short range to 12% at long range, which is the inverse of the crystal's electronic permittivity, and is half way between at 0.4 Å.", "As the Fermi level rises through the gap, the defect's charge seems to go from 0 to −1. (0/−1) isn't settled, and came out shallow: no deeper state of its hole was found, and a hydrogen-like model with a calculated band mass of 1.4 free-electron masses binds it by roughly 0.14 eV. No positive state was found to be stable in the gap.", "Counting from the valence-band top, the study from r²SCAN+rVV10's energies, in HSE06's gap of 1.6 eV, has (0/−1) shallow, about 0.14 eV from the valence-band top by a hydrogen-like model. Not all of that study's levels are settled.", "At a charge of −1, it has 1 Ga at 1.78 Å, where Se had 1 Ga at 2.40 Å and 1 Se at 2.41 Å (of which 1 Se is now 2.82 Å away), and lies 1.0 Å off the site.", "In DD-RSH-CAM some of the charge is in a band at a charge of 0, so that state is left out.", "These further numbers aren't settled. A state at a charge of 0 isn't counted, since some of the charge is in a band. If it is counted, then by DD-RSH-CAM's own states, at 0 and −1, (0/−1) lies 0.30 eV above the valence-band top. The energy of so spread a hole depends on the cell. At its one k-point, the perfect crystal's highest filled level lies 0.12 eV below the valence-band top, and the hole gains up to 0.20 eV by exchange with itself.", "The study in r²SCAN has this doubt. By a count of its electrons it could be a donor, but no run at a positive charge gave a state that is counted. r²SCAN's valence band lies above HSE06's, and may cover a donor level. So any level near that band may be wrong, and a positive charge may be stable.", "The remaining notes are on the crystal's structure and ground state.", "At its size, the gap in r²SCAN+rVV10 is typically 20 to 40% too narrow, by our tests, and can be under half the real one."]}, "run_times": {"this_property": ["Our DFT code, r²SCAN DFPT permittivity and Born charges with their ground state (6 atoms, 160 k-points, 576-point k-mesh for the density and further k-points of its own for the field's response): 2.2 min on 16 vCPUs (AMD EPYC).", "Our DFT code, RPA@r²SCAN dielectric matrix at one q-point with its ground state (6 atoms, 4 k-points, 1,336 empty bands, 150 eV screening cutoff): 67 s on 16 vCPUs (Intel Xeon).", "Our DFT code, DD-RSH-CAM single point (6 atoms, 112 k-points): 3.4 min on 16 vCPUs (Intel Xeon).", "Our DFT code, DD-RSH-CAM's screened stand-in single point with band energies (6 atoms, 112 k-points, bands at 4 k-points): 95 s on 16 vCPUs (AMD EPYC).", "Our DFT code, r²SCAN single point, 2 runs (6 atoms): 13 s (72 k-points) and 30 s (280 k-points) on 4 vCPUs (AMD EPYC).", "Our DFT code, r²SCAN single point with band energies, 3 runs (6 atoms, 72 k-points): from 17 s (bands at 75 k-points) to 27 s (bands at 216 k-points) on 4 vCPUs (AMD EPYC), summing to 66 s.", "Our DFT code, HSE06 single point with band energies (6 atoms, 112 k-points, bands at 4 k-points): 2.2 min on 16 vCPUs (AMD EPYC).", "Our DFT code, r²SCAN single point with band energies (6 atoms, 144 k-points, bands at 4 k-points): 24 s on 4 vCPUs (Intel Xeon).", "Our DFT code, r²SCAN DFPT Γ-point phonons, permittivity and Born charges with their ground state (6 atoms, 160 k-points, 576-point k-mesh for the density and further k-points of its own for the field's response): 1.9 min on 16 vCPUs (AMD EPYC).", "pydefect, finite-size charge corrections, 12 runs: 2 to 3 s each on 4 vCPUs, summing to 25 s.", "Its runs, timed or not, include those on the perfect crystal, and the semilocal search for the defect's structures."]}}